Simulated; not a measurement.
{"formula": "CsAgThTe3", "space_group": "Cmcm", "property": "Bader charges", "method": {"name": "r²SCAN+rVV10, with Bader's analysis of the density", "program": "our DFT code", "known_error": "In our tests on over 100 crystals, our DFT code's and VASP's mean charges of an element differed by 0.01 e in the median, and by about 0.3 e at most, in perchlorates, where our DFT code's match a calculation with all the electrons."}, "notes": ["Sites are numbered by element in the order of the structure's list, and are given only where an element's atoms differ by 0.05 e or more.", "A Bader charge is not an oxidation state: in a salt it's usually smaller, and in an alloy it also counts how the atoms share the space.", "Our own script averages the atoms' charges, and gives any maximum of the density on a bond between two like atoms of a non-metal or metalloid to those atoms.", "The values leave out spin–orbit coupling.", "The remaining notes are on the crystal's structure and ground state.", "r²SCAN+rVV10 puts Cu's and Ag's filled d levels too high, so such a compound's gap is typically 0.6 to 1.1 eV too narrow, and can close.", "With spin–orbit coupling a gap in r²SCAN+rVV10 is usually too narrow, so it needn't be nearer the real one than the gap without."], "structure": {"cell": {"a": 4.546, "b": 16.541, "c": 11.745}, "sites": [["Cs", "4c", 0, 0.2521, 0.25], ["Ag", "4c", 0, 0.5372, 0.25], ["Th", "4a", 0, 0, 0], ["Te", "4c", 0, 0.9349, 0.25], ["Te", "8f", 0, 0.3726, 0.5484]], "relaxed_in": "r²SCAN+rVV10", "starting_structure": "a calculated one from the Open Quantum Materials Database"}, "values": {"mean_charges_e": {"Cs": 0.78, "Ag": 0.02, "Th": 2.05, "Te": -0.95}, "charges_of_unlike_sites_e": {"Te1": -0.89, "Te2": -0.98}, "mean_basin_volumes_Å3": {"Cs": 38.6, "Ag": 23.2, "Th": 23.6, "Te": 45.1}}, "ground_state": {"method": "r²SCAN+rVV10", "program": "our DFT code", "energy_above_hull_meV_per_atom": 0, "magnetic_order": "none"}, "run_times": {"this_property": ["Our DFT code, r²SCAN+rVV10 single point with Bader charges (12 atoms, 120 k-points): 15 s on 16 vCPUs (Intel Xeon)."]}}